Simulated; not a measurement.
{"formula": "SrAu5Ga2", "space_group": "Immm", "property": "plasma frequency and Fermi velocity", "method": {"name": "r²SCAN", "program": "The DFT code and BoltzTraP2 26.3.1", "known_error": "In our tests on 28 metals, its plasma frequencies missed the measured ones by 13% in the median and were mostly too high, most of all in the magnets Fe and FeSn, at 1.7 and 2.6 times the measured."}, "notes": ["BoltzTraP2 interpolated the bands from 1408 irreducible k-points. The sums over the Fermi surface are at 300 K, without spin–orbit coupling. The plasma frequency is Drude's, unscreened. All electrons are taken to have one mean free path λ, which isn't calculated. Correlations that make electrons heavier are left out."], "structure": {"cell": {"a": 4.271, "b": 7.162, "c": 10.666}, "sites": [["Sr", "2a", 0, 0, 0], ["Au", "2d", 0.5, 0, 0.5], ["Au", "8l", 0, 0.1991, 0.3616], ["Ga", "4j", 0.5, 0, 0.257]], "relaxed_in": "r²SCAN", "starting_structure": "a calculated one from the Alexandria database"}, "values": {"plasma_frequency_eV": 5.24, "rms_fermi_velocity_1e5_m_per_s": 7.8, "resistivity_times_mean_free_path_1e-16_ohm_m2": 14.7, "lowest_plasma_frequency_eV": 4.65, "highest_plasma_frequency_eV": 5.63, "resistivity_times_mean_free_path_along_best_axis_1e-16_ohm_m2": 12.5, "resistivity_times_mean_free_path_along_worst_axis_1e-16_ohm_m2": 19.4}, "ground_state": {"method": "r²SCAN", "program": "dft", "energy_above_hull_meV_per_atom": 30, "magnetic_order": "none"}, "notes_on_the_results": {"notes": ["The plasma frequency is 5.63 eV along b, 5.40 along a and 4.65 along c, with a root mean square of 5.24. On their own k-mesh, these sums have 0.35 states per eV and atom at the Fermi level.", "The resistivity times λ is 12.5 × 10⁻¹⁶ Ω m² along b, 13.7 along a and 19.4 along c, with a harmonic mean of 14.7."]}, "run_times": {"this_property": ["r²SCAN single point with band energies (8 atoms, 288 k-points, bands at 98 k-points): 21 s on 4 vCPUs (AMD EPYC).", "r²SCAN single point with band energies, 7 runs (8 atoms, 288 k-points): from 14 s (bands at 320 k-points) to 29 s (bands at 704 k-points) on 16 vCPUs (AMD EPYC), summing to 2.4 min.", "BoltzTraP2, band interpolation and Boltzmann transport, 4 runs (8 atoms, 6 bands): from 8 s (98 irreducible k-points) to 15 s (1,408 irreducible k-points) on 4 vCPUs (AMD EPYC), summing to 42 s.", "Together these used 43 vCPU-minutes."]}}